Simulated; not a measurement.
{"formula": "Ba2Eu(AsO4)2", "space_group": "R-3m", "property": "orbital make-up of the electronic states", "method": {"name": "r²SCAN, with Löwdin's projections of the states", "program": "our DFT code", "known_error": "In our tests on 61 crystals, our DFT code and VASP agreed within 0.05 eV on a centre and 1 point on a share nine times in ten, but another choice of orbitals often changes a share by 10 to 60% of itself, and typically moves a centre by 0.1 eV, or by 0.3 for an early metal's d and 0.7 for a metal's p."}, "notes": ["Our DFT code projects the states on free atoms' orbitals, made orthogonal by Löwdin's method, and our own script averages over energy, so counts and shares are approximate.", "A shell's centre is the mean energy of the middle 80% of its filled states, over all its element's atoms, and its marks are the means around their 10% and 90% points. Its count includes its share of the bonds, so a formally empty shell has one too.", "What a shell has below the lowest energy that is counted, as in the 2s bands of N, O and F, is left out, so its count can be short.", "Energies are from the valence-band top, and states are counted down to −12 eV, or −17 for Ba 5p and As 4s. A shell may have gaps between its marks, so its centre is a mean and needn't be a level. Weight in a distant band can pull a mark far out, and the centre too.", "The shares of the highest filled and the lowest empty state are means over any states that are degenerate with them. Those within 0.3 eV can differ, since a flatter band nearby can outweigh that state.", "The empty d shell of Ba is projected on for the shares, and not for the counts.", "The d shells of Ba and Eu are wide enough to take in part of the neighbours' states, so their weight in the filled states can be too high.", "These states are calculated without spin–orbit coupling, which would split Ba 5p and Eu 4f.", "The remaining notes are on the crystal's structure and ground state.", "r²SCAN can make the volume of a compound of divalent Eu 5% too small.", "r²SCAN puts europium's filled 4f states too high, so the real gap may be much wider than r²SCAN's.", "r²SCAN can choose the wrong magnetic order, or give one to a crystal that really has none."], "caution": "Some of these results are doubtful; see the notes after them.", "structure": {"cell": {"a": 5.724, "c": 21.011}, "sites": [["Ba", "6c", 0, 0, 0.2046], ["Eu", "3a", 0, 0, 0], ["As", "6c", 0, 0, 0.4036], ["O", "6c", 0, 0, 0.3239], ["O", "18h", 0.1617, 0.8383, 0.5696]], "relaxed_in": "r²SCAN", "starting_structure": "a calculated one from the Open Quantum Materials Database"}, "values": {"filled_shells": {"Ba 5p": {"electrons_per_atom": 5.9, "centre_eV": -14.82, "lower_mark_eV": -15.3, "upper_mark_eV": -13.1}, "Eu 5d": {"electrons_per_atom": 0.7, "centre_eV": -6.58, "lower_mark_eV": -8.9, "upper_mark_eV": -5.2}, "Eu 4f": {"electrons_per_atom": 7.0, "centre_eV": -0.09, "lower_mark_eV": -0.2, "upper_mark_eV": 0.0}, "As 4s": {"electrons_per_atom": 0.5, "centre_eV": -11.93, "lower_mark_eV": -13.2, "upper_mark_eV": -11.7}, "As 4p": {"electrons_per_atom": 1.2, "centre_eV": -8.56, "lower_mark_eV": -9.0, "upper_mark_eV": -7.8}, "O 2p": {"electrons_per_atom": 4.9, "centre_eV": -6.26, "lower_mark_eV": -8.8, "upper_mark_eV": -5.0}}, "shares_within_0.3_eV_of_the_valence_band_top_percent": {"Eu 4f": 99}, "shares_within_0.3_eV_of_the_conduction_band_bottom_percent": {"O 2p": 17, "As 4s": 14, "Ba 5d": 1, "the rest": 66}, "shares_of_the_highest_filled_state_percent": {"Eu 4f": 98, "O 2p": 1}, "shares_of_the_lowest_empty_state_percent": {"O 2p": 15, "As 4s": 13, "Ba 5d": 1, "the rest": 71}, "other_spins_edge_below_the_valence_band_top_eV": 4.71, "other_spins_edge_above_the_conduction_band_bottom_eV": 0.12, "top_and_bottom_have_opposite_spins": false}, "ground_state": {"method": "r²SCAN", "program": "our DFT code", "energy_above_hull_meV_per_atom": 42, "magnetic_order": "ferromagnetic", "kind_of_order_is_decided_in_this_method": false}, "notes_on_the_results": {"notes": ["The highest energy at which Ba 5p holds most of the states is −14.37 eV, and the next band begins 1.90 eV above that.", "The rest of the states lies in shells that aren't named, such as most elements' outer s, or in no orbital, as between the atoms. At the conduction-band bottom it is so large that the named shells are a poor description. Most metals' empty p shells aren't projected on, so their neighbours' counts and shares take in part of that weight.", "The remaining notes are on the crystal's structure and ground state.", "The magnetic order is undecided, since the lowest states are too close to rank with confidence.", "The gap depends on the order: in r²SCAN and on the same k-points, another state, with opposed spins and no net moment, has a gap that is 0.06 eV wider."]}, "run_times": {"this_property": ["Our DFT code, r²SCAN single point with density of states, 2 runs (13 atoms, 6×6×6 k-mesh, 12×12×12 k-mesh for the density of states, spin-polarised): 71 to 76 s each on 16 vCPUs (Intel Xeon).", "Of these, the runs added for the analysis of the shells (methods run: r²SCAN) used 20 vCPU-minutes.", "Of these, the runs added for the analysis of the band edges (methods run: r²SCAN) used 19 vCPU-minutes.", "A calculation may also rest on runs that weren't added for it."]}}